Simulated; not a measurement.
{"series": "Core levels after adsorption of SiMe3(OMe) on the close-packed faces of bare metals", "what_changes": "the metal", "about": "These values are gathered from the members' own records, and the series may have further members that aren't given here. A pair of members is compared in the methods that have both. The methods disagree on it if two put it in opposite orders, each by more than any stated margin, and it's otherwise too close to tell if one is within that margin. Signs are counted likewise. A percentage is null where the mean size is within the margin. Agreement between methods doesn't show that they're right.", "quantities": [{"quantity": "Si 2p3/2 binding energy from the Fermi level, in eV", "methods_and_checks": ["Plane-wave PAW DFT in VASP 6.6.1, as the difference of total energies with and without a core hole, corrected on a surface for the hole's periodic images. Each functional takes the same structure, which r²SCAN+rVV10 in our DFT code relaxed, mostly from a learned potential's proposal. Each element's binding energies are tied to one measured line, so the functionals' agreement on their size shows little, and it's their changes between members that test them. The runs have a frozen core, and on our test molecules r²SCAN's 2p shifts of Al, Si, P and S were on average 6 to 7% larger than all-electron PySCF's, by up to 0.6 eV, and some metals' were off by as large a share or more. A small shift whose initial- and final-state parts nearly cancel can be off by a larger one. A member with unlike atoms of an element gives the sort that its note names. Unless the quantity names an element, that atom can be of another element from one member to the next, as the one that binds comes first. Outside metals each face has its own zero, its vacuum level, so a change of binding energy between faces includes that of their potentials, and spectra wouldn't show it as it stands. Members can differ in their site and coverage, and their own records have the known errors."], "members": [{"member": "bare Cu(111)", "note": "2p3/2 of Si in SiMe3(OMe), bonded to O and 3 C; its own record has a doubt; its sort is unchecked against measurements. With a hole in every cell the work function is under 2 eV, so the species probably draws too many electrons.", "r²SCAN": 101.23, "RPBE": 101.22, "PBEsol": 101.07}, {"member": "bare Mo(110)", "note": "2p3/2 of Si in SiMe3(OMe), bonded to O and 3 C; its own record has a doubt; its sort is unchecked against measurements. With a hole in every cell the work function is under 2 eV, so the species probably draws too many electrons.", "r²SCAN": 101.77, "RPBE": 101.7, "PBEsol": 101.61}, {"member": "bare Ru(0001)", "note": "2p3/2 of Si in SiMe3(OMe), bonded to O and 3 C; its own record has a doubt; its sort is unchecked against measurements. With a hole in every cell the work function is under 2 eV, so the species probably draws too many electrons.", "r²SCAN": 101.35, "RPBE": 101.28, "PBEsol": 101.16}, {"member": "bare Rh(111)", "note": "2p3/2 of Si in SiMe3(OMe), bonded to O and 3 C; its own record has a doubt; its sort is unchecked against measurements. With a hole in every cell the work function is under 2 eV, so the species probably draws too many electrons.", "r²SCAN": 101.11, "RPBE": 101.05, "PBEsol": 100.91}, {"member": "bare W(110)", "note": "2p3/2 of Si in SiMe3(OMe), bonded to O and 3 C; its own record has a doubt; its sort is unchecked against measurements. With a hole in every cell the work function is under 2 eV, so the species probably draws too many electrons.", "r²SCAN": 101.64, "RPBE": 101.61, "PBEsol": 101.54}, {"member": "bare Ir(111)", "note": "2p3/2 of Si in SiMe3(OMe), bonded to O and 3 C; its sort is unchecked against measurements", "r²SCAN": 100.8, "RPBE": 100.79, "PBEsol": 100.68}], "agreement": {"margin": 0.1, "all methods": {"on_each_member's_sign": {"agree": 6, "disagree": 0}, "on_each_pair's_order": {"agree": 13, "disagree": 0, "too_close_to_tell": 2}}, "RPBE against r²SCAN": {"on_each_member's_sign": {"agree": 6, "disagree": 0}, "on_each_pair's_order": {"agree": 13, "disagree": 0, "too_close_to_tell": 2}, "mean_difference": -0.0417, "mean_absolute_difference_as_percent_of_the_mean_size": 0.0, "mean_absolute_difference_in_changes_between_members_as_percent_of_their_mean_size": 7.8}, "PBEsol against r²SCAN": {"on_each_member's_sign": {"agree": 6, "disagree": 0}, "on_each_pair's_order": {"agree": 13, "disagree": 0, "too_close_to_tell": 2}, "mean_difference": -0.155, "mean_absolute_difference_as_percent_of_the_mean_size": 0.2, "mean_absolute_difference_in_changes_between_members_as_percent_of_their_mean_size": 10.8}}}, {"quantity": "shift from free SiMe3(OMe)'s Si bonded to O and 3 C, in eV", "methods_and_checks": ["Plane-wave PAW DFT in VASP 6.6.1, as the difference of total energies with and without a core hole, corrected on a surface for the hole's periodic images. Each functional takes the same structure, which r²SCAN+rVV10 in our DFT code relaxed, mostly from a learned potential's proposal. Each element's binding energies are tied to one measured line, so the functionals' agreement on their size shows little, and it's their changes between members that test them. The runs have a frozen core, and on our test molecules r²SCAN's 2p shifts of Al, Si, P and S were on average 6 to 7% larger than all-electron PySCF's, by up to 0.6 eV, and some metals' were off by as large a share or more. A small shift whose initial- and final-state parts nearly cancel can be off by a larger one. A member with unlike atoms of an element gives the sort that its note names. Unless the quantity names an element, that atom can be of another element from one member to the next, as the one that binds comes first. Outside metals each face has its own zero, its vacuum level, so a change of binding energy between faces includes that of their potentials, and spectra wouldn't show it as it stands. Members can differ in their site and coverage, and their own records have the known errors."], "members": [{"member": "bare Cu(111)", "note": "2p3/2 of Si in SiMe3(OMe), bonded to O and 3 C; counted from free SiMe3(OMe)'s Si bonded to O and 3 C; its own record has a doubt; its sort is unchecked against measurements. With a hole in every cell the work function is under 2 eV, so the species probably draws too many electrons.", "r²SCAN": -0.24, "RPBE": -0.4, "PBEsol": -0.31}, {"member": "bare Mo(110)", "note": "2p3/2 of Si in SiMe3(OMe), bonded to O and 3 C; counted from free SiMe3(OMe)'s Si bonded to O and 3 C; its own record has a doubt; its sort is unchecked against measurements. With a hole in every cell the work function is under 2 eV, so the species probably draws too many electrons.", "r²SCAN": 0.09, "RPBE": -0.08, "PBEsol": 0.04}, {"member": "bare Ru(0001)", "note": "2p3/2 of Si in SiMe3(OMe), bonded to O and 3 C; counted from free SiMe3(OMe)'s Si bonded to O and 3 C; its own record has a doubt; its sort is unchecked against measurements. With a hole in every cell the work function is under 2 eV, so the species probably draws too many electrons.", "r²SCAN": 0.09, "RPBE": -0.08, "PBEsol": 0.03}, {"member": "bare Rh(111)", "note": "2p3/2 of Si in SiMe3(OMe), bonded to O and 3 C; counted from free SiMe3(OMe)'s Si bonded to O and 3 C; its own record has a doubt; its sort is unchecked against measurements. With a hole in every cell the work function is under 2 eV, so the species probably draws too many electrons.", "r²SCAN": -0.07, "RPBE": -0.21, "PBEsol": -0.11}, {"member": "bare W(110)", "note": "2p3/2 of Si in SiMe3(OMe), bonded to O and 3 C; counted from free SiMe3(OMe)'s Si bonded to O and 3 C; its own record has a doubt; its sort is unchecked against measurements. With a hole in every cell the work function is under 2 eV, so the species probably draws too many electrons.", "r²SCAN": 0.24, "RPBE": 0.06, "PBEsol": 0.15}, {"member": "bare Ir(111)", "note": "2p3/2 of Si in SiMe3(OMe), bonded to O and 3 C; counted from free SiMe3(OMe)'s Si bonded to O and 3 C; its sort is unchecked against measurements", "r²SCAN": 0.04, "RPBE": -0.08, "PBEsol": 0.02}], "agreement": {"margin": 0.1, "all methods": {"on_each_member's_sign": {"agree": 1, "disagree": 0, "too_close_to_tell": 5}, "on_each_pair's_order": {"agree": 12, "disagree": 0, "too_close_to_tell": 3}}, "RPBE against r²SCAN": {"on_each_member's_sign": {"agree": 1, "disagree": 0, "too_close_to_tell": 5}, "on_each_pair's_order": {"agree": 12, "disagree": 0, "too_close_to_tell": 3}, "mean_difference": -0.157, "mean_absolute_difference_as_percent_of_the_mean_size": 122.1, "mean_absolute_difference_in_changes_between_members_as_percent_of_their_mean_size": 13.7}, "PBEsol against r²SCAN": {"on_each_member's_sign": {"agree": 2, "disagree": 0, "too_close_to_tell": 4}, "on_each_pair's_order": {"agree": 12, "disagree": 0, "too_close_to_tell": 3}, "mean_difference": -0.055, "mean_absolute_difference_as_percent_of_the_mean_size": 42.9, "mean_absolute_difference_in_changes_between_members_as_percent_of_their_mean_size": 15.4}}}, {"quantity": "O 1s binding energy from the Fermi level, in eV", "methods_and_checks": ["Plane-wave PAW DFT in VASP 6.6.1, as the difference of total energies with and without a core hole, corrected on a surface for the hole's periodic images. Each functional takes the same structure, which r²SCAN+rVV10 in our DFT code relaxed, mostly from a learned potential's proposal. Each element's binding energies are tied to one measured line, so the functionals' agreement on their size shows little, and it's their changes between members that test them. The runs have a frozen core, and on our test molecules r²SCAN's 2p shifts of Al, Si, P and S were on average 6 to 7% larger than all-electron PySCF's, by up to 0.6 eV, and some metals' were off by as large a share or more. A small shift whose initial- and final-state parts nearly cancel can be off by a larger one. A member with unlike atoms of an element gives the sort that its note names. Unless the quantity names an element, that atom can be of another element from one member to the next, as the one that binds comes first. Outside metals each face has its own zero, its vacuum level, so a change of binding energy between faces includes that of their potentials, and spectra wouldn't show it as it stands. Members can differ in their site and coverage, and their own records have the known errors."], "members": [{"member": "bare Cu(111)", "note": "1s of O in SiMe3(OMe), bonded to C and Si, and to Cu of the surface; its sort is unchecked against measurements", "r²SCAN": 532.25, "RPBE": 532.22, "PBEsol": 532.23}, {"member": "bare Mo(110)", "note": "1s of O in SiMe3(OMe), bonded to C and Si, and to Mo of the surface; its sort is unchecked against measurements", "r²SCAN": 533.07, "RPBE": 532.98, "PBEsol": 533.06}, {"member": "bare Ru(0001)", "note": "1s of O in SiMe3(OMe), bonded to C and Si, and to Ru of the surface; its sort is unchecked against measurements", "r²SCAN": 532.56, "RPBE": 532.48, "PBEsol": 532.53}, {"member": "bare Rh(111)", "note": "1s of O in SiMe3(OMe), bonded to C and Si, and to Rh of the surface; its sort is unchecked against measurements", "r²SCAN": 532.27, "RPBE": 532.2, "PBEsol": 532.22}, {"member": "bare W(110)", "note": "1s of O in SiMe3(OMe), bonded to C and Si, and to W of the surface; its sort is unchecked against measurements", "r²SCAN": 532.99, "RPBE": 532.95, "PBEsol": 533.04}, {"member": "bare Ir(111)", "note": "1s of O in SiMe3(OMe), bonded to C and Si, and to Ir of the surface; its sort is unchecked against measurements", "r²SCAN": 531.9, "RPBE": 531.87, "PBEsol": 531.94}], "agreement": {"margin": 0.1, "all methods": {"on_each_member's_sign": {"agree": 6, "disagree": 0}, "on_each_pair's_order": {"agree": 13, "disagree": 0, "too_close_to_tell": 2}}, "RPBE against r²SCAN": {"on_each_member's_sign": {"agree": 6, "disagree": 0}, "on_each_pair's_order": {"agree": 13, "disagree": 0, "too_close_to_tell": 2}, "mean_difference": -0.0567, "mean_absolute_difference_as_percent_of_the_mean_size": 0.0, "mean_absolute_difference_in_changes_between_members_as_percent_of_their_mean_size": 5.7}, "PBEsol against r²SCAN": {"on_each_member's_sign": {"agree": 6, "disagree": 0}, "on_each_pair's_order": {"agree": 13, "disagree": 0, "too_close_to_tell": 2}, "mean_difference": -0.00333, "mean_absolute_difference_as_percent_of_the_mean_size": 0.0, "mean_absolute_difference_in_changes_between_members_as_percent_of_their_mean_size": 8.6}}}, {"quantity": "shift from free SiMe3(OMe)'s O bonded to C and Si, in eV", "methods_and_checks": ["Plane-wave PAW DFT in VASP 6.6.1, as the difference of total energies with and without a core hole, corrected on a surface for the hole's periodic images. Each functional takes the same structure, which r²SCAN+rVV10 in our DFT code relaxed, mostly from a learned potential's proposal. Each element's binding energies are tied to one measured line, so the functionals' agreement on their size shows little, and it's their changes between members that test them. The runs have a frozen core, and on our test molecules r²SCAN's 2p shifts of Al, Si, P and S were on average 6 to 7% larger than all-electron PySCF's, by up to 0.6 eV, and some metals' were off by as large a share or more. A small shift whose initial- and final-state parts nearly cancel can be off by a larger one. A member with unlike atoms of an element gives the sort that its note names. Unless the quantity names an element, that atom can be of another element from one member to the next, as the one that binds comes first. Outside metals each face has its own zero, its vacuum level, so a change of binding energy between faces includes that of their potentials, and spectra wouldn't show it as it stands. Members can differ in their site and coverage, and their own records have the known errors."], "members": [{"member": "bare Cu(111)", "note": "1s of O in SiMe3(OMe), bonded to C and Si, and to Cu of the surface; counted from free SiMe3(OMe)'s O bonded to C and Si; its sort is unchecked against measurements", "r²SCAN": -0.48, "RPBE": -0.67, "PBEsol": -0.53}, {"member": "bare Mo(110)", "note": "1s of O in SiMe3(OMe), bonded to C and Si, and to Mo of the surface; counted from free SiMe3(OMe)'s O bonded to C and Si; its sort is unchecked against measurements", "r²SCAN": 0.12, "RPBE": -0.07, "PBEsol": 0.12}, {"member": "bare Ru(0001)", "note": "1s of O in SiMe3(OMe), bonded to C and Si, and to Ru of the surface; counted from free SiMe3(OMe)'s O bonded to C and Si; its sort is unchecked against measurements", "r²SCAN": 0.03, "RPBE": -0.15, "PBEsol": 0.03}, {"member": "bare Rh(111)", "note": "1s of O in SiMe3(OMe), bonded to C and Si, and to Rh of the surface; counted from free SiMe3(OMe)'s O bonded to C and Si; its sort is unchecked against measurements", "r²SCAN": -0.18, "RPBE": -0.33, "PBEsol": -0.17}, {"member": "bare W(110)", "note": "1s of O in SiMe3(OMe), bonded to C and Si, and to W of the surface; counted from free SiMe3(OMe)'s O bonded to C and Si; its sort is unchecked against measurements", "r²SCAN": 0.33, "RPBE": 0.14, "PBEsol": 0.28}, {"member": "bare Ir(111)", "note": "1s of O in SiMe3(OMe), bonded to C and Si, and to Ir of the surface; counted from free SiMe3(OMe)'s O bonded to C and Si; its sort is unchecked against measurements", "r²SCAN": -0.12, "RPBE": -0.27, "PBEsol": -0.1}], "agreement": {"margin": 0.1, "all methods": {"on_each_member's_sign": {"agree": 3, "disagree": 0, "too_close_to_tell": 3}, "on_each_pair's_order": {"agree": 13, "disagree": 0, "too_close_to_tell": 2}}, "RPBE against r²SCAN": {"on_each_member's_sign": {"agree": 4, "disagree": 0, "too_close_to_tell": 2}, "on_each_pair's_order": {"agree": 13, "disagree": 0, "too_close_to_tell": 2}, "mean_difference": -0.175, "mean_absolute_difference_as_percent_of_the_mean_size": 83.3, "mean_absolute_difference_in_changes_between_members_as_percent_of_their_mean_size": 6.5}, "PBEsol against r²SCAN": {"on_each_member's_sign": {"agree": 4, "disagree": 0, "too_close_to_tell": 2}, "on_each_pair's_order": {"agree": 13, "disagree": 0, "too_close_to_tell": 2}, "mean_difference": -0.0117, "mean_absolute_difference_as_percent_of_the_mean_size": 10.3, "mean_absolute_difference_in_changes_between_members_as_percent_of_their_mean_size": 10.4}}}, {"quantity": "C 1s binding energy from the Fermi level, in eV", "methods_and_checks": ["Plane-wave PAW DFT in VASP 6.6.1, as the difference of total energies with and without a core hole, corrected on a surface for the hole's periodic images. Each functional takes the same structure, which r²SCAN+rVV10 in our DFT code relaxed, mostly from a learned potential's proposal. Each element's binding energies are tied to one measured line, so the functionals' agreement on their size shows little, and it's their changes between members that test them. The runs have a frozen core, and on our test molecules r²SCAN's 2p shifts of Al, Si, P and S were on average 6 to 7% larger than all-electron PySCF's, by up to 0.6 eV, and some metals' were off by as large a share or more. A small shift whose initial- and final-state parts nearly cancel can be off by a larger one. A member with unlike atoms of an element gives the sort that its note names. Unless the quantity names an element, that atom can be of another element from one member to the next, as the one that binds comes first. Outside metals each face has its own zero, its vacuum level, so a change of binding energy between faces includes that of their potentials, and spectra wouldn't show it as it stands. Members can differ in their site and coverage, and their own records have the known errors."], "members": [{"member": "bare Cu(111)", "note": "1s of C in SiMe3(OMe), bonded to 3 H and O; its sort is unchecked against measurements", "r²SCAN": 286.19, "RPBE": 286.14, "PBEsol": 286.0}, {"member": "bare Mo(110)", "note": "1s of C in SiMe3(OMe), bonded to 3 H and O; its sort is unchecked against measurements", "r²SCAN": 286.57, "RPBE": 286.47, "PBEsol": 286.4}, {"member": "bare Ru(0001)", "note": "1s of C in SiMe3(OMe), bonded to 3 H and Si; its own record has a doubt; its sort is unchecked against measurements. With a hole in every cell the work function is under 2 eV, so the species probably draws too many electrons.", "r²SCAN": 285.16, "RPBE": 285.09, "PBEsol": 285.01}, {"member": "bare Rh(111)", "note": "1s of C in SiMe3(OMe), bonded to 3 H and O; its sort is unchecked against measurements", "r²SCAN": 285.98, "RPBE": 285.89, "PBEsol": 285.76}, {"member": "bare W(110)", "note": "1s of C in SiMe3(OMe), bonded to 3 H and O; its sort is unchecked against measurements", "r²SCAN": 286.42, "RPBE": 286.34, "PBEsol": 286.28}, {"member": "bare Ir(111)", "note": "1s of C in SiMe3(OMe), bonded to 3 H and O; its sort is unchecked against measurements", "r²SCAN": 285.62, "RPBE": 285.58, "PBEsol": 285.48}]}, {"quantity": "shift from free SiMe3(OMe)'s C bonded to 3 H and O, in eV", "methods_and_checks": ["Plane-wave PAW DFT in VASP 6.6.1, as the difference of total energies with and without a core hole, corrected on a surface for the hole's periodic images. Each functional takes the same structure, which r²SCAN+rVV10 in our DFT code relaxed, mostly from a learned potential's proposal. Each element's binding energies are tied to one measured line, so the functionals' agreement on their size shows little, and it's their changes between members that test them. The runs have a frozen core, and on our test molecules r²SCAN's 2p shifts of Al, Si, P and S were on average 6 to 7% larger than all-electron PySCF's, by up to 0.6 eV, and some metals' were off by as large a share or more. A small shift whose initial- and final-state parts nearly cancel can be off by a larger one. A member with unlike atoms of an element gives the sort that its note names. Unless the quantity names an element, that atom can be of another element from one member to the next, as the one that binds comes first. Outside metals each face has its own zero, its vacuum level, so a change of binding energy between faces includes that of their potentials, and spectra wouldn't show it as it stands. Members can differ in their site and coverage, and their own records have the known errors."], "members": [{"member": "bare Cu(111)", "note": "1s of C in SiMe3(OMe), bonded to 3 H and O; counted from free SiMe3(OMe)'s C bonded to 3 H and O; its sort is unchecked against measurements", "r²SCAN": -1.1, "RPBE": -1.28, "PBEsol": -1.15}, {"member": "bare Mo(110)", "note": "1s of C in SiMe3(OMe), bonded to 3 H and O; counted from free SiMe3(OMe)'s C bonded to 3 H and O; its sort is unchecked against measurements", "r²SCAN": -0.94, "RPBE": -1.11, "PBEsol": -0.94}, {"member": "bare Ru(0001)", "note": "1s of C in SiMe3(OMe), bonded to 3 H and O; counted from free SiMe3(OMe)'s C bonded to 3 H and O; its sort is unchecked against measurements", "r²SCAN": -0.94, "RPBE": -1.1, "PBEsol": -0.96}, {"member": "bare Rh(111)", "note": "1s of C in SiMe3(OMe), bonded to 3 H and O; counted from free SiMe3(OMe)'s C bonded to 3 H and O; its sort is unchecked against measurements", "r²SCAN": -1.02, "RPBE": -1.16, "PBEsol": -1.02}, {"member": "bare W(110)", "note": "1s of C in SiMe3(OMe), bonded to 3 H and O; counted from free SiMe3(OMe)'s C bonded to 3 H and O; its sort is unchecked against measurements", "r²SCAN": -0.8, "RPBE": -1.0, "PBEsol": -0.87}, {"member": "bare Ir(111)", "note": "1s of C in SiMe3(OMe), bonded to 3 H and O; counted from free SiMe3(OMe)'s C bonded to 3 H and O; its sort is unchecked against measurements", "r²SCAN": -0.96, "RPBE": -1.09, "PBEsol": -0.95}], "agreement": {"margin": 0.1, "all methods": {"on_each_member's_sign": {"agree": 6, "disagree": 0}, "on_each_pair's_order": {"agree": 5, "disagree": 0, "too_close_to_tell": 10}}, "RPBE against r²SCAN": {"on_each_member's_sign": {"agree": 6, "disagree": 0}, "on_each_pair's_order": {"agree": 6, "disagree": 0, "too_close_to_tell": 9}, "mean_difference": -0.163, "mean_absolute_difference_as_percent_of_the_mean_size": 17.0, "mean_absolute_difference_in_changes_between_members_as_percent_of_their_mean_size": 27.3}, "PBEsol against r²SCAN": {"on_each_member's_sign": {"agree": 6, "disagree": 0}, "on_each_pair's_order": {"agree": 5, "disagree": 0, "too_close_to_tell": 10}, "mean_difference": -0.0217, "mean_absolute_difference_as_percent_of_the_mean_size": 2.6, "mean_absolute_difference_in_changes_between_members_as_percent_of_their_mean_size": 32.4}}}, {"quantity": "shift from free SiMe3(OMe)'s C bonded to 3 H and Si, in eV", "methods_and_checks": ["Plane-wave PAW DFT in VASP 6.6.1, as the difference of total energies with and without a core hole, corrected on a surface for the hole's periodic images. Each functional takes the same structure, which r²SCAN+rVV10 in our DFT code relaxed, mostly from a learned potential's proposal. Each element's binding energies are tied to one measured line, so the functionals' agreement on their size shows little, and it's their changes between members that test them. The runs have a frozen core, and on our test molecules r²SCAN's 2p shifts of Al, Si, P and S were on average 6 to 7% larger than all-electron PySCF's, by up to 0.6 eV, and some metals' were off by as large a share or more. A small shift whose initial- and final-state parts nearly cancel can be off by a larger one. A member with unlike atoms of an element gives the sort that its note names. Unless the quantity names an element, that atom can be of another element from one member to the next, as the one that binds comes first. Outside metals each face has its own zero, its vacuum level, so a change of binding energy between faces includes that of their potentials, and spectra wouldn't show it as it stands. Members can differ in their site and coverage, and their own records have the known errors."], "members": [{"member": "bare Cu(111)", "note": "1s of C in SiMe3(OMe), bonded to 3 H and Si; counted from free SiMe3(OMe)'s C bonded to 3 H and Si; its own record has a doubt; its sort is unchecked against measurements. With a hole in every cell the work function is under 2 eV, so the species probably draws too many electrons.", "r²SCAN": -0.92, "RPBE": -1.07, "PBEsol": -0.96}, {"member": "bare Mo(110)", "note": "1s of C in SiMe3(OMe), bonded to 3 H and Si; counted from free SiMe3(OMe)'s C bonded to 3 H and Si; its own record has a doubt; its sort is unchecked against measurements. With a hole in every cell the work function is under 2 eV, so the species probably draws too many electrons.", "r²SCAN": 0.24, "RPBE": 0.01, "PBEsol": 0.19}, {"member": "bare Ru(0001)", "note": "1s of C in SiMe3(OMe), bonded to 3 H and Si; counted from free SiMe3(OMe)'s C bonded to 3 H and Si; its own record has a doubt; its sort is unchecked against measurements. With a hole in every cell the work function is under 2 eV, so the species probably draws too many electrons.", "r²SCAN": 0.4, "RPBE": 0.18, "PBEsol": 0.32}, {"member": "bare Rh(111)", "note": "1s of C in SiMe3(OMe), bonded to 3 H and Si; counted from free SiMe3(OMe)'s C bonded to 3 H and Si; its sort is unchecked against measurements", "r²SCAN": -0.88, "RPBE": -1.01, "PBEsol": -0.88}, {"member": "bare W(110)", "note": "1s of C in SiMe3(OMe), bonded to 3 H and Si; counted from free SiMe3(OMe)'s C bonded to 3 H and Si; its own record has a doubt; its sort is unchecked against measurements. With a hole in every cell the work function is under 2 eV, so the species probably draws too many electrons.", "r²SCAN": 0.39, "RPBE": 0.16, "PBEsol": 0.28}, {"member": "bare Ir(111)", "note": "1s of C in SiMe3(OMe), bonded to 3 H and Si; counted from free SiMe3(OMe)'s C bonded to 3 H and Si; its sort is unchecked against measurements", "r²SCAN": -0.74, "RPBE": -0.84, "PBEsol": -0.73}], "agreement": {"margin": 0.1, "all methods": {"on_each_member's_sign": {"agree": 5, "disagree": 0, "too_close_to_tell": 1}, "on_each_pair's_order": {"agree": 12, "disagree": 0, "too_close_to_tell": 3}}, "RPBE against r²SCAN": {"on_each_member's_sign": {"agree": 5, "disagree": 0, "too_close_to_tell": 1}, "on_each_pair's_order": {"agree": 13, "disagree": 0, "too_close_to_tell": 2}, "mean_difference": -0.177, "mean_absolute_difference_as_percent_of_the_mean_size": 29.7, "mean_absolute_difference_in_changes_between_members_as_percent_of_their_mean_size": 9.0}, "PBEsol against r²SCAN": {"on_each_member's_sign": {"agree": 6, "disagree": 0}, "on_each_pair's_order": {"agree": 12, "disagree": 0, "too_close_to_tell": 3}, "mean_difference": -0.045, "mean_absolute_difference_as_percent_of_the_mean_size": 8.1, "mean_absolute_difference_in_changes_between_members_as_percent_of_their_mean_size": 7.5}}}, {"quantity": "shift from the substrate's own line, of a surface atom that the species has changed, in eV", "methods_and_checks": ["Plane-wave PAW DFT in VASP 6.6.1, as the difference of total energies with and without a core hole, corrected on a surface for the hole's periodic images. Each functional takes the same structure, which r²SCAN+rVV10 in our DFT code relaxed, mostly from a learned potential's proposal. Each element's binding energies are tied to one measured line, so the functionals' agreement on their size shows little, and it's their changes between members that test them. The runs have a frozen core, and on our test molecules r²SCAN's 2p shifts of Al, Si, P and S were on average 6 to 7% larger than all-electron PySCF's, by up to 0.6 eV, and some metals' were off by as large a share or more. A small shift whose initial- and final-state parts nearly cancel can be off by a larger one. A member with unlike atoms of an element gives the sort that its note names. Unless the quantity names an element, that atom can be of another element from one member to the next, as the one that binds comes first. Outside metals each face has its own zero, its vacuum level, so a change of binding energy between faces includes that of their potentials, and spectra wouldn't show it as it stands. Members can differ in their site and coverage, and their own records have the known errors."], "members": [{"member": "bare Cu(111)", "note": "2p3/2 of surface Cu bonded to 9 Cu, and to O of the species; its sort is unchecked against measurements", "r²SCAN": -0.39, "RPBE": -0.4, "PBEsol": -0.42}, {"member": "bare Mo(110)", "note": "3d5/2 of surface Mo bonded to 10 Mo, and to O of the species; its sort is unchecked against measurements", "r²SCAN": -0.03, "RPBE": -0.06, "PBEsol": -0.04}, {"member": "bare Ru(0001)", "note": "3d5/2 of surface Ru bonded to 9 Ru, and to O of the species; its sort is unchecked against measurements", "r²SCAN": -0.23, "RPBE": -0.24, "PBEsol": -0.2}, {"member": "bare Rh(111)", "note": "3d5/2 of surface Rh bonded to 9 Rh, and to O of the species; its sort is unchecked against measurements", "r²SCAN": -0.3, "RPBE": -0.34, "PBEsol": -0.31}, {"member": "bare W(110)", "note": "4f7/2 of surface W bonded to 10 W, and to O of the species; its sort is unchecked against measurements", "r²SCAN": 0.0, "RPBE": 0.0, "PBEsol": 0.01}, {"member": "bare Ir(111)", "note": "4f7/2 of surface Ir bonded to 9 Ir, and to O of the species; its sort is unchecked against measurements", "r²SCAN": -0.29, "RPBE": -0.31, "PBEsol": -0.28}], "agreement": {"margin": 0.1, "all methods": {"on_each_member's_sign": {"agree": 4, "disagree": 0, "too_close_to_tell": 2}, "on_each_pair's_order": {"agree": 9, "disagree": 0, "too_close_to_tell": 6}}, "RPBE against r²SCAN": {"on_each_member's_sign": {"agree": 4, "disagree": 0, "too_close_to_tell": 2}, "on_each_pair's_order": {"agree": 9, "disagree": 0, "too_close_to_tell": 6}, "mean_difference": -0.0183, "mean_absolute_difference_as_percent_of_the_mean_size": 8.9, "mean_absolute_difference_in_changes_between_members_as_percent_of_their_mean_size": 9.6}, "PBEsol against r²SCAN": {"on_each_member's_sign": {"agree": 4, "disagree": 0, "too_close_to_tell": 2}, "on_each_pair's_order": {"agree": 9, "disagree": 0, "too_close_to_tell": 6}, "mean_difference": 0.0, "mean_absolute_difference_as_percent_of_the_mean_size": 8.1, "mean_absolute_difference_in_changes_between_members_as_percent_of_their_mean_size": 13.5}}}]}